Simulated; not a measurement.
{"formula": "Rb4Np3PuSe8", "space_group": "R-3m", "property": "refractive index and optical absorption", "method": {"name": "r²SCAN+rVV10 by independent particles, moved to HSE06's gap, without excitons, local fields, phonons or spin–orbit coupling", "program": "dft", "known_error": "We have no test on magnets, and in our tests on 54 other crystals with direct gaps over 1.2 eV, it missed the refractive index measured below the gap by 3% on average."}, "notes": ["Spin–orbit coupling, which is left out, splits a partly filled f shell, and may change the gap and this spectrum markedly.", "The onsets share the error of HSE06's gap. We have no test on such magnets, and in our tests on four magnetic dioxides of actinides HSE06 missed the measured gap by 0.3 eV on average.", "Coordinates of k are in the reciprocal axes of the conventional cell.", "The remaining notes are on the crystal's structure and ground state.", "A partly filled 5f shell has several states in r²SCAN, and a calculation can end in one that is up to 0.1 eV per atom above the lowest, with another gap and another ranking of the magnetic orders.", "The ground state's moments on neptunium and plutonium are the spins alone, without the orbital moments that spin–orbit coupling brings. The real moments on neptunium and plutonium, and their order, may be quite different, or they may vanish.", "r²SCAN puts the filled 5f levels of neptunium and plutonium too high and the empty ones too low, so the real gap may be much wider than r²SCAN's.", "r²SCAN+rVV10 can choose the wrong magnetic order, or give one to a crystal that really has none."], "caution": "The crystal's structure or ground state is in some doubt; see the notes after the results.", "values": {"refractive_index_at_long_wavelengths": 2.39, "electronic_permittivity": 5.76, "refractive_index_at_589_nm": 2.55, "refractive_index_at_589_nm_by_polarisation": {"across c": 2.66, "along c": 2.32}, "birefringence_at_long_wavelengths": 0.363, "birefringence_at_589_nm": 0.363, "abbe_number": null, "onset_of_direct_absorption_at_1_per_μm_eV": 1.69, "onset_above_band_gap_eV": 0.22, "onset_of_direct_absorption_at_10_per_μm_eV": 1.93, "direct_absorption_at_589_nm_per_μm": 9.2, "efficiency_of_an_ideal_solar_cell_0.5_μm_thick_by_direct_absorption_percent": 26.8}, "structure": {"cell": {"a": 8.653, "c": 23.642}, "sites": [["Rb", "3a", 0, 0, 0], ["Rb", "9e", 0.5, 0, 0], ["Np", "9d", 0.5, 0, 0.5], ["Pu", "3b", 0, 0, 0.5], ["Se", "6c", 0, 0, 0.234], ["Se", "18h", 0.1668, 0.8332, 0.0998]], "relaxed_in": "r²SCAN+rVV10", "starting_structure": "a calculated one from the Alexandria database"}, "ground_state": {"method": "r²SCAN+rVV10", "program": "dft", "energy_above_hull_meV_per_atom": 0, "magnetic_order": "ferromagnetic", "kind_of_order_is_decided_in_this_method": false}, "notes_on_the_results": {"notes": ["Every transition is moved up by 0.94 eV, which makes the least direct gap 1.46 eV, as in HSE06. That is also its band gap. The calculated cell is nearly 4 copies of a smaller one, whose bands it folds together, so the least direct gap here may be an indirect gap of that smaller cell.", "The transition across r²SCAN+rVV10's least direct gap, at the zone-boundary point k = (0, 0, 1.5) in this cell's folded zone, is forbidden or nearly so: its Kane energy 2|p|²/m is under 0.01 eV. The first transition at that point whose mean Kane energy is 1 eV or more lies 0.90 eV higher.", "Some polarisation reaches 1 per μm at 1.51 eV, and at 1.93 eV all of them do, a spread of 0.42 eV. By axis, it is first reached at 1.68 eV across c and 1.93 eV along c. In between, the strongest absorption falls back to 0.99 per μm, at 1.58 eV.", "Up to 8 eV, the mean ε₂, smoothed by 0.1 eV, has peaks of 2.9 at 2.4 eV and 5.5 at 5.3 eV.", "Light of 589 nm lies above the direct gap, so the index there is the real part of a complex one, which we haven't tested and which can change fast with the wavelength. The mean index doesn't rise from 656 nm to 486, where it is 2.83 and 2.29, so it has no Abbe number.", "The mean indices, the absorption, its onsets and the efficiency are from n and k averaged over the three principal polarisations, whose permittivities are the eigenvalues of the complex tensor. The electronic permittivity is the mean of those eigenvalues in the static limit, and so needn't be the mean index squared. At 589 nm the three polarisations have indices of 2.32, 2.64 and 2.68, and coefficients 4πk/λ of 1.7, 13 and 13 per μm. The calculated state has less symmetry than the space group, so the principal polarisations aren't those that the space group singles out, and this spectrum is that of one domain. A figure across c is from ε averaged over that plane. The onsets that are given for single polarisations are for linear ones, which needn't be these. Where the polarisations differ much, a real film or powder can be far from their mean, depending on its grains' size and orientation.", "Sunlight (AM1.5G) offers 30.3 mA/cm² above the band gap of 1.46 eV, of which a film 500 nm thick on a mirror, with no reflection at its front, absorbs 25.0. With only the radiative loss of a perfect absorber with that gap, a film's efficiency would be 26.8%. That is as uncertain as the absorption near the edge.", "The shift exceeds the gap that it corrects, so the strength of the absorption near the edge is uncertain. Where that absorption is strong, the index is uncertain too, even at long wavelengths. A first run for the spectrum, which isn't listed, settled in another electronic state. It was repeated from the ground state's saved density, and its time includes finding that density again. That density is from an SCF without the optical output, with a smearing of 0.05 eV, starting moments of up to 4.89 μB (the ground state's reach 4.89) and the setting mixing: {negative_modes: turned}. The listed iterations are the optical run's alone. In a magnet one shift for all transitions is crude, and those within an ion's own shell, which colour many such crystals, are missing. Its magnetic order, with its orbitals, has less symmetry than the given structure, and so adds to any difference between polarisations. Domains, or warmth, would average that part out. With Np and Pu, spin–orbit coupling could lower the edge by anything from almost nothing to about 1.2 eV, and no value from this spectrum is corrected for that. If p, d or f levels of Np and Pu form a band edge, spin–orbit coupling mixes them, which can brighten a weak or forbidden transition, though not one that parity forbids, and can shrink the spread between polarisations. r²SCAN+rVV10 misplaces the f levels of Np and Pu, so the transitions from or to them are unreliable.", "The order of its orbitals, or a slight distortion, splits polarisations that the given structure makes alike, so the spread of the onsets is unsure, and the birefringence may owe something to that order.", "The remaining notes are on the crystal's structure and ground state.", "A distortion to a lower symmetry strains the crystal by up to 0.2%, which is averaged out in the structure that is given."]}, "run_times": {"this_property": ["HSE06 single point with band energies, with its SCF unconverged, 2 runs (16 atoms, 16 k-points, bands at 3 k-points, spin-polarised): 55 s to 3.3 min each on 16 vCPUs.", "PBEsol+U single point, 2 runs (16 atoms, 6 k-points, spin-polarised): 24 s to 5.9 min each on 4 vCPUs (Intel Xeon).", "PBEsol+U search for the lowest filling of the orbitals (16 atoms, 6 k-points, spin-polarised, light settings): 9.5 min on 4 vCPUs (Intel Xeon).", "HSE06 single point with band energies (16 atoms, 16 k-points, bands at 3 k-points, spin-polarised): 14 min on 32 vCPUs (Intel Xeon).", "r²SCAN+rVV10 single point with independent-particle optics (16 atoms, 108 k-points, 137 empty bands, k·p interpolation between the k-points, spin-polarised): 2.2 h on 16 vCPUs (Intel Xeon).", "r²SCAN+rVV10 single point with independent-particle optics (16 atoms, 108 k-points, 1 k-point for the optics, 74 empty bands, spin-polarised): 12 min on 32 vCPUs (Intel Xeon).", "Together these used 51 vCPU-hours."]}}